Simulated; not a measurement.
{"formula": "Hf3TiO8", "space_group": "I-42m", "property": "orbital make-up of the electronic states", "method": {"name": "r²SCAN, with Löwdin's projections of the states", "program": "our DFT code", "known_error": "In our tests on 61 crystals, our DFT code and VASP agreed within 0.05 eV on a centre and 1 point on a share nine times in ten, but another choice of orbitals often changes a share by 10 to 60% of itself, and typically moves a centre by 0.1 eV, or by 0.3 for an early metal's d and 0.7 for a metal's p."}, "notes": ["Our DFT code projects the states on free atoms' orbitals, made orthogonal by Löwdin's method, and our own script averages over energy, so counts and shares are approximate.", "A shell's centre is the mean energy of the middle 80% of its filled states, over all its element's atoms, and its marks are the means around their 10% and 90% points. Its count includes its share of the bonds, so a formally empty shell has one too.", "What a shell has below the lowest energy that is counted, as in the 2s bands of N, O and F, is left out, so its count can be short.", "Energies are from the valence-band top, and states are counted down to −12 eV. A shell may have gaps between its marks, so its centre is a mean and needn't be a level. Weight in a distant band can pull a mark far out, and the centre too.", "The shares of the highest filled and the lowest empty state are means over any states that are degenerate with them. Those within 0.3 eV can differ, since a flatter band nearby can outweigh that state.", "The rest of the states lies in shells that aren't named, such as most elements' outer s, or in no orbital, as between the atoms. Most metals' empty p shells aren't projected on, so their neighbours' counts and shares take in part of that weight.", "These states are calculated without spin–orbit coupling, which would split Hf 5d.", "The remaining notes are on the crystal's structure and ground state.", "In a wide-gap oxide of Ti, V, Nb, Ta, Mo or W, the gap in r²SCAN is typically 0 to 15% below the measured edge of absorption, by our tests."], "structure": {"cell": {"a": 5.012, "c": 10.408}, "sites": [["Hf", "2a", 0, 0, 0], ["Hf", "4d", 0, 0.5, 0.25], ["Ti", "2b", 0, 0, 0.5], ["O", "8i", 0.208, 0.208, 0.1572], ["O", "8i", 0.2238, 0.2238, 0.4084]], "relaxed_in": "r²SCAN", "starting_structure": "an ordered model of a disordered alloy, made by putting other elements into a structure from the Materials Project or the Crystallography Open Database and relaxing it with the learned potential PET-OMat"}, "values": {"filled_shells": {"Hf 5d": {"electrons_per_atom": 1.6, "centre_eV": -3.4, "lower_mark_eV": -4.7, "upper_mark_eV": -1.2}, "Ti 3d": {"electrons_per_atom": 2.0, "centre_eV": -3.0, "lower_mark_eV": -4.5, "upper_mark_eV": -1.3}, "O 2p": {"electrons_per_atom": 4.9, "centre_eV": -2.39, "lower_mark_eV": -4.4, "upper_mark_eV": -0.5}}, "shares_within_0.3_eV_of_the_valence_band_top_percent": {"O 2p": 95, "Hf 5d": 3, "the rest": 2}, "shares_within_0.3_eV_of_the_conduction_band_bottom_percent": {"Ti 3d": 80, "O 2p": 11, "Hf 5d": 6, "the rest": 3}, "shares_of_the_highest_filled_state_percent": {"O 2p": 99, "the rest": 1}, "shares_of_the_lowest_empty_state_percent": {"Ti 3d": 83, "Hf 5d": 8, "O 2p": 8, "the rest": 2}}, "ground_state": {"method": "r²SCAN", "program": "our DFT code", "energy_above_hull_meV_per_atom": 35, "magnetic_order": "none"}, "run_times": {"this_property": ["Our DFT code, r²SCAN single point with density of states (12 atoms, 6×6×6 k-mesh, 12×12×12 k-mesh for the density of states): 15 s on 16 vCPUs (AMD EPYC)."]}}